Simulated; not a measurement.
{"formula": "Sc2Pd3Zn2", "space_group": "C2/m", "property": "orbital make-up of the electronic states", "method": {"name": "r²SCAN, with Löwdin's projections of the states", "program": "our DFT code", "known_error": "In our tests on 61 crystals, our DFT code and VASP agreed within 0.05 eV on a centre and 1 point on a share nine times in ten, but another choice of orbitals often changes a share by 10 to 60% of itself, and typically moves a centre by 0.1 eV, or by 0.3 for an early metal's d and 0.7 for a metal's p."}, "notes": ["Our DFT code projects the states on free atoms' orbitals, made orthogonal by Löwdin's method, and our own script averages over energy, so counts and shares are approximate.", "A shell's centre is the mean energy of the middle 80% of its filled states, over all its element's atoms, and its marks are the means around their 10% and 90% points. Its count includes its share of the bonds, so a formally empty shell has one too.", "In our tests against measurement (in arXiv:1505.05245 and arXiv:2007.11150), r²SCAN put the d states of Zn and Cd 1.6 to 3.2 eV too high.", "Energies are from the Fermi level, and states are counted down to −12 eV, or −17 for Sc 3d and Zn 3d. A shell may have gaps between its marks, so its centre is a mean and needn't be a level. Weight in a distant band can pull a mark far out, and the centre too.", "Densities of states are of both spins, and are converged to about 5%, except beside narrow peaks and in dips. Those at the Fermi level are averaged over about 0.1 eV, so beside a steep edge they take in its tail.", "The d shell of Sc is wide enough to take in part of the neighbours' states, so its weight in the filled states and at the Fermi level can be too high."], "caution": "Some of these results are doubtful; see the notes after them.", "values": {"filled_shells": {"Sc 3d": {"electrons_per_atom": 1.8, "centre_eV": -2.44, "lower_mark_eV": -5.0, "upper_mark_eV": -0.3}, "Pd 4d": {"electrons_per_atom": 9.4, "centre_eV": -3.54, "lower_mark_eV": -4.7, "upper_mark_eV": -2.4}, "Zn 3d": {"electrons_per_atom": 10.0, "centre_eV": -7.42, "lower_mark_eV": -7.7, "upper_mark_eV": -7.0}}, "states_at_the_fermi_level_per_eV_per_atom": 0.48, "mean_states_per_eV_per_atom_in_ranges_from_the_fermi_level": {"−1.5 to 0 eV": 0.4, "−0.3 to 0 eV": 0.46, "0 to 0.3 eV": 0.45, "0 to 1.5 eV": 0.6}, "shares_at_the_fermi_level_percent": {"Sc 3d": 46, "Pd 4d": 13, "the rest": 41}, "states_at_the_fermi_level_per_eV_per_atom_of_its_element": {"Sc 3d": 0.77, "Pd 4d": 0.14, "Zn 3d": 0.007}}, "structure": {"cell": {"a": 7.885, "b": 4.598, "c": 7.501, "beta": 121.28}, "sites": [["Sc", "4i", 0.2519, 0, 0.8306], ["Pd", "2a", 0, 0, 0], ["Pd", "4i", 0.4595, 0, 0.2686], ["Zn", "4i", 0.196, 0, 0.3966]], "relaxed_in": "r²SCAN", "starting_structure": "a calculated one from the Alexandria database"}, "ground_state": {"method": "r²SCAN", "program": "our DFT code", "energy_above_hull_meV_per_atom": 43, "magnetic_order": "none"}, "notes_on_the_results": {"notes": ["Within 1.5 eV of the Fermi level the density of states, per eV and atom and averaged over about 0.1 eV, is highest (0.90) at +1.35 eV. Within 1.5 eV of the Fermi level it is lowest (0.31) at −1.40 eV.", "The rest of the states lies in shells that aren't named, such as most elements' outer s, or in no orbital, as between the atoms. At the Fermi level it is so large that the named shells are a poor description. Most metals' empty p shells aren't projected on, so their neighbours' counts and shares take in part of that weight."]}, "run_times": {"this_property": ["Our DFT code, r²SCAN single point with density of states (7 atoms, 9×9×9 k-mesh, 17×17×17 k-mesh for the density of states): 44 s on 16 vCPUs (AMD EPYC)."]}}